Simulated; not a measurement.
{"material": "amorphous Ti₀.₆La₀.₄O₁.₈ on GaN", "family": "amorphous insulators on GaN and silicon carbide", "design": {"channel": "GaN", "host": "Ti", "guest": "La", "share": 0.4, "nitrogen": 0}, "what": "band alignment of amorphous Ti₀.₆La₀.₄O₁.₈ on GaN(0001)", "method": "The line-up is the mean of 10 stacks in r²SCAN, and the insulator's edges are the median of 6 vibrating cells in dielectric-dependent PBE0. All were quenched with the learned potential PET-MAD. The channel's edges are HSE06's, with spin–orbit coupling. The code is our DFT code, but for the channel's lattice and spin–orbit shift and the permittivity, which are VASP's. The interfaces are abrupt, with no interlayer. A stack has a gap if r²SCAN gives it over 0.3 eV at its one k-point. The others are averaged in, and the barriers are unsound if they are the majority. The optical permittivity is from r²SCAN in VASP.", "check_against_measurements": {"summary": "Barriers for holes were compared with 18 photoemission values from three groups, mostly of simple oxides on GaN. A change of insulator within one group's values was 0.63 eV off, against 1.03 eV for predicting no change, but among the metal oxides alone it was hardly better than predicting no change. Barriers for electrons failed the same check (1.6 eV off, no better than no change), and oxynitrides, the interface's own dipole and the other properties are unchecked.", "properties": {"barrier for holes": {"bar": "missed, with an error in a change of 0.63 eV, where 0.5 was allowed and predicting no change gives 1.03", "least_change_taken_as_resolved": "0.65 eV"}}, "failed": {"barrier for electrons": "an error in a change of 1.63 eV, against a bar of 0.50 and 1.60 for predicting no change"}}, "known_limit": "Against 12 measured cases on GaN and SiC, ten of this method's conduction edges were within about 0.8 eV, as often high as low. MgO's was about 3 eV too low, and that of an oxide of Al and Ti 1.5 eV too high. So a change in the barrier for electrons between insulators was no better than predicting none.", "caveats": ["By our own rule, a cell is partly crystallised if its cations' strongest Bragg peak is over half a perfect crystal's. Glassy ones have 0.15 to 0.4 of it, and some lie between.", "The hybrid's gaps of these glasses can miss those of real films by about 2 eV either way. Silica's is 9.9 eV against a measured 8.9 (Afanas'ev and Stesmans, 2000), and MgO's barriers on GaN are 2.3 eV for holes and 0.1 for electrons, against a measured 1.2 and 2.8 (Supardan and colleagues, 2019)."], "against_photoemission": "This very pair wasn't compared. In the check's TiO₂ on GaN, the insulator's conduction edge over the channel's valence edge is 0.53 eV above one group's measured value, and the barrier for holes is 0.34 eV above one group's measured value. This design may miss by another amount.", "percent_of_stacks_with_a_gap": 100.0, "channel_gap_ev": 3.154, "values": {"electron_barrier_ev": 1.083, "hole_barrier_ev": 0.795, "insulator_gap_ev": 5.032, "density_g_cm3": 4.692, "optical_permittivity": 4.375}, "standard_errors_of_sampling": {"electron_barrier_ev": 0.083, "hole_barrier_ev": 0.08, "insulator_gap_ev": 0.065, "density_g_cm3": 0.038, "optical_permittivity": 0.037}, "partly_crystallised_but_counted_with_the_rest": {"stacks": "0 of 10", "cells_of_the_glass": "0 of 6"}, "definitions": "The barrier for holes is the channel's valence edge less the insulator's, and that for electrons is the insulator's conduction edge less the channel's. By our own rule, the glass's valence edge passes over one filled level for every 20 anions, which in oxides usually puts it 0.2 to 0.7 eV under the highest, and with nitrogen can put it further. Its conduction edge passes over up to as many empty levels that are spread over fewer than ten atoms.", "run_times": ["r²SCAN and HSE06 on the channel's crystal in our DFT code (4 atoms): 11 s on 16 vCPUs (Intel Xeon).", "melt, quench and vibrations of the glass with PET-MAD, 6 runs (98 atoms): 758 to 932 s each on 4 vCPUs (Intel Xeon).", "r²SCAN relaxation of the glass in our DFT code, 6 runs (98 atoms): 260 to 879 s each on 16 vCPUs (AMD EPYC, Intel Xeon).", "levels of the glass in our DFT code, once with HSE06 and twice with dielectric-dependent PBE0, 6 runs (98 atoms): 252 to 942 s each on 16 vCPUs (AMD EPYC, Intel Xeon).", "melt and quench of the insulator on the channel with PET-MAD, 10 runs (275 atoms): 605 to 1,850 s each on 16 vCPUs (AMD EPYC, Intel Xeon).", "r²SCAN relaxation of the stack in our DFT code, 10 runs (365 atoms): 373 to 986 s each on 16 vCPUs (AMD EPYC, Intel Xeon)."]}